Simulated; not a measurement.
{"formula": "Ba2InNbO6", "space_group": "Fm-3m", "property": "vacancy", "of": {"defect": "In vacancy", "charge": 0}, "method": {"name": "r²SCAN supercell, relaxed in a fixed cell", "program": "dft", "known_error": "In 25 pure metals the vacancy's energy was 0.3 eV from the measured one on average and up to 1.1 eV off, and five vacancies other than O's in compounds with a gap were 0.2 to 1.1 eV too low; no alloy or metallic compound was checked, and of magnetic compounds only two oxides, whose O vacancies were 0.3 and 0.9 eV too high."}, "notes": ["Only the neutral defect was calculated, though in a crystal with a gap a charged one may cost less.", "The remaining notes are on the crystal's structure and ground state.", "In a wide-gap oxide of Ti, V, Nb, Ta, Mo or W, the gap in r²SCAN is typically 0 to 15% below the measured edge of absorption, by our tests."], "values": {"formation_energy_with_its_atom_put_in_its_element_eV": null, "element_as": null, "change_of_net_moment_muB": null}, "structure": {"cell": {"a": 8.307}, "sites": [["Ba", "8c", 0.25, 0.25, 0.25], ["In", "4a", 0, 0, 0], ["Nb", "4b", 0.5, 0.5, 0.5], ["O", "24e", 0.2603, 0, 0]], "relaxed_in": "r²SCAN", "starting_structure": "a calculated one from the Materials Project"}, "ground_state": {"method": "r²SCAN", "program": "dft", "energy_above_hull_meV_per_atom": 0, "magnetic_order": "none"}, "notes_on_the_results": {"notes": ["Its energy isn't settled. One Ba lies 6.9 Å away, about as far as the supercell reaches, yet its bond to one O, which is 4.6 Å from the defect, goes from 2.94 to 3.24 Å. So the distortion may be that of the defect and its copies together, and a lone one's may differ. In a supercell of 60 atoms that repeats every 10.2 Å, the calculation gave 8.00 eV for the vacancy, against tetragonal In (space group I4/mmm). The cell's net moment changed by 1.00 μB. A lone vacancy's energy in this crystal may be very different, so nothing here counts as a value. A learned potential (PET-OMat) gave DFT its first guess. Two further starting structures for DFT had a new bond between two of the vacancy's anions, or one anion moved into the empty site. Those gave no clearly lower form."]}, "run_times": {"this_property": ["The learned potential PET-OMat, relaxations of a supercell with a vacancy (59 atoms, 1 defect position): 44 s on 16 vCPUs (Intel Xeon).", "r²SCAN relaxation in a fixed cell, 9 runs (8 k-points): from 16 s (59 atoms, 5 steps) to 1.7 min (59 atoms, spin-polarised, 11 steps) on 16 vCPUs (AMD EPYC), summing to 8.5 min.", "r²SCAN single point, 10 runs (59 atoms, spin-polarised): from 16 s (8 k-points) to 81 s (3×3×3 k-mesh) on 16 vCPUs (AMD EPYC), summing to 6.9 min.", "r²SCAN single point, 2 runs (10 atoms): 4 s (48 k-points) and 8 s (162 k-points) on 4 vCPUs (AMD EPYC).", "Together these used 4.3 vCPU-hours.", "Its runs, timed or not, include those on the perfect crystal, but not any shared ones behind its element's energy."]}}